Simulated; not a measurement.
{"formula": "La3Ni8Al", "space_group": "R3m", "property": "orbital make-up of the electronic states", "method": {"name": "r²SCAN, with Löwdin's projections of the states", "program": "our DFT code", "known_error": "In our tests on 61 crystals, our DFT code and VASP agreed within 0.05 eV on a centre and 1 point on a share nine times in ten, but another choice of orbitals often changes a share by 10 to 60% of itself, and typically moves a centre by 0.1 eV, or by 0.3 for an early metal's d and 0.7 for a metal's p."}, "notes": ["Our DFT code projects the states on free atoms' orbitals, made orthogonal by Löwdin's method, and our own script averages over energy, so counts and shares are approximate.", "A shell's centre is the mean energy of the middle 80% of its filled states, over all its element's atoms, and its marks are the means around their 10% and 90% points. Its count includes its share of the bonds, so a formally empty shell has one too.", "Energies are from the Fermi level, and states are counted down to −12 eV, or −17 for La 5d and Al 3p. A shell may have gaps between its marks, so its centre is a mean and needn't be a level. Weight in a distant band can pull a mark far out, and the centre too.", "Densities of states are of both spins, and are converged to about 5%, except beside narrow peaks and in dips. Those at the Fermi level are averaged over about 0.1 eV, so beside a steep edge they take in its tail.", "The rest of the states lies in shells that aren't named, such as most elements' outer s, or in no orbital, as between the atoms. Most metals' empty p shells aren't projected on, so their neighbours' counts and shares take in part of that weight.", "The d shell of La is wide enough to take in part of the neighbours' states, so its weight in the filled states and at the Fermi level can be too high.", "The f shell of La is empty in the free atom, so its count is mixed in from other states, and its weight in the filled states and at the Fermi level depends much on the projection."], "values": {"filled_shells": {"La 5d": {"electrons_per_atom": 2.7, "centre_eV": -2.96, "lower_mark_eV": -5.2, "upper_mark_eV": -1.0}, "La 4f": {"electrons_per_atom": 0.3, "centre_eV": -1.93, "lower_mark_eV": -3.4, "upper_mark_eV": -0.6}, "Ni 3d": {"electrons_per_atom": 8.8, "centre_eV": -1.92, "lower_mark_eV": -3.2, "upper_mark_eV": -0.8}, "Al 3p": {"electrons_per_atom": 2.1, "centre_eV": -3.41, "lower_mark_eV": -8.7, "upper_mark_eV": -0.9}}, "states_at_the_fermi_level_per_eV_per_atom": 0.57, "mean_states_per_eV_per_atom_in_ranges_from_the_fermi_level": {"−1.5 to 0 eV": 1.63, "−0.3 to 0 eV": 0.62, "0 to 0.3 eV": 0.64, "0 to 1.5 eV": 0.63}, "shares_at_the_fermi_level_percent": {"Ni 3d": 58, "La 5d": 18, "Al 3p": 8, "La 4f": 2, "the rest": 14}, "states_at_the_fermi_level_per_eV_per_atom_of_its_element": {"La 5d": 0.41, "La 4f": 0.057, "Ni 3d": 0.5, "Al 3p": 0.52}}, "structure": {"cell": {"a": 5.053, "c": 24.89}, "sites": [["La", "3a", 0, 0, 0], ["La", "3a", 0, 0, 0.1271], ["La", "3a", 0, 0, 0.5118], ["Ni", "3a", 0, 0, 0.3149], ["Ni", "3a", 0, 0, 0.8158], ["Ni", "9b", 0.167, 0.833, 0.903], ["Ni", "9b", 0.1695, 0.8305, 0.3955], ["Al", "3a", 0, 0, 0.6357]], "relaxed_in": "r²SCAN", "starting_structure": "a calculated one from the Alexandria database"}, "ground_state": {"method": "r²SCAN", "program": "our DFT code", "energy_above_hull_meV_per_atom": 79, "magnetic_order": "none"}, "notes_on_the_results": {"notes": ["Within 1.5 eV of the Fermi level the density of states, per eV and atom and averaged over about 0.1 eV, is highest (3.86) at −1.25 eV. It stays above half of that from −2.83 to −0.83 eV, which reaches beyond those 1.5 eV. Within 1.5 eV of the Fermi level it is lowest (0.46) at +1.40 eV."]}, "run_times": {"this_property": ["Our DFT code, r²SCAN single point with density of states (12 atoms, 8×8×8 k-mesh, 15×15×15 k-mesh for the density of states): 63 s on 16 vCPUs (AMD EPYC)."]}}